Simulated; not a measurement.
{"formula": "Pb8O5(PO4)2", "space_group": "C2/m", "property": "effective masses", "method": {"name": "r²SCAN+rVV10 without spin–orbit coupling or phonons, as the bare bands' conductivity masses, averaged over each edge's carriers at 300 K", "program": "The DFT code and BoltzTraP2 26.3.1", "known_error": "We have no test on bands as narrow as its holes', whose masses depend strongly on the functional, and whose real carriers often hop as small polarons, while in our tests the electrons' masses of 12 semiconductors were 8% off HSE06's."}, "notes": ["The layers lie in the ab plane.", "By the lengths of its bonds it only just counts as layered, so the mass within its layers needn't be that of separate sheets.", "A carrier's mass is the harmonic mean over directions.", "The distance to the next band is the least at one k-point, among the states within 0.1 eV of the edge.", "Spin–orbit coupling on its heavy atoms can change the masses markedly.", "Values are capped at 50 mₑ. A heavier mass is only rough, and the interpolation's noise can make it far too light.", "Coordinates of k are in the reciprocal axes of the conventional cell.", "The remaining notes are on the crystal's structure and ground state.", "The gap in r²SCAN+rVV10 is typically 20 to 30% too narrow, by our tests.", "With spin–orbit coupling a gap in r²SCAN+rVV10 is usually too narrow, so it needn't be nearer the real one than the gap without."], "caution": "The crystal's structure or ground state is in some doubt; see the notes after the results.", "structure": {"cell": {"a": 10.632, "b": 10.152, "c": 14.323, "beta": 98.63}, "sites": [["Pb", "4i", 0.0681, 0, 0.2089], ["Pb", "4i", 0.1582, 0, 0.6151], ["Pb", "4i", 0.2441, 0, 0.9889], ["Pb", "4i", 0.4295, 0, 0.8001], ["Pb", "8j", 0.0925, 0.2546, 0.4095], ["Pb", "8j", 0.1899, 0.2414, 0.7969], ["P", "4g", 0, 0.2452, 0], ["P", "4i", 0.3436, 0, 0.4028], ["O", "4i", 0.2004, 0, 0.3614], ["O", "4i", 0.2281, 0, 0.8359], ["O", "4i", 0.3564, 0, 0.5113], ["O", "8j", 0.0289, 0.1425, 0.7094], ["O", "8j", 0.0728, 0.157, 0.9375], ["O", "8j", 0.0961, 0.3314, 0.0646], ["O", "8j", 0.0957, 0.3749, 0.634], ["O", "8j", 0.1919, 0.3564, 0.3069]], "relaxed_in": "r²SCAN+rVV10", "starting_structure": "a measured one from the Crystallography Open Database"}, "values": {"electron_mass_mₑ": 0.37, "electron_masses_by_direction_mₑ": {"at 3° from [10−1]": 0.28, "across that direction": 0.44}, "electron_mass_within_layers_mₑ": 0.4, "electron_density_of_states_mass_mₑ": 0.37, "effective_density_of_conduction_states_at_300_K_per_cm3": 5.6e+18, "conduction_bottom_at": "Γ", "distance_to_the_next_conduction_band_eV": 0.51, "hole_mass_mₑ": 3.4, "hole_masses_by_direction_mₑ": {"along b": 1.5, "at 2° from a": 4.9, "at 2° from the normal to the ab plane": "over 50"}, "hole_mass_within_layers_mₑ": 2.3, "hole_density_of_states_mass_mₑ": 6.4, "effective_density_of_valence_states_at_300_K_per_cm3": 4.1e+20, "valence_top_at": "near k = (0, 0.67, 0)", "distance_to_the_next_valence_band_eV": 0.0}, "ground_state": {"method": "r²SCAN+rVV10", "program": "dft", "energy_above_hull_meV_per_atom": 0, "magnetic_order": "none"}, "notes_on_the_results": {"notes": ["Holes, whose edge lies at a point near k = (0, 0.67, 0): 1.49 mₑ along b, 4.92 at 2° from a and 68 at 2° from the normal to the ab plane, with a harmonic mean of 3.38. Within the layers the mass runs from 1.49 mₑ along b to 4.93 along a, with a harmonic mean of 2.29. Their density-of-states mass, with all bands and valleys, is 6.42 mₑ. At the edge's own wavevector, the next band lies 0.25 eV lower. Among the states within 0.1 eV of the edge, that vertical distance falls to zero.", "The remaining notes are on the crystal's structure and ground state.", "The ground state's band edges weren't searched for again with spin–orbit coupling, so its gap with that may be too wide."]}, "run_times": {"this_property": ["r²SCAN+rVV10 single point with band energies, 7 runs (46 atoms, 16 k-points): from 11 s (bands at 1 k-point) to 4.0 min (bands at 320 k-points) on 16 vCPUs (AMD EPYC), summing to 11 min.", "BoltzTraP2, band interpolation and Boltzmann transport (46 atoms, 6 bands, 613 irreducible k-points): 10 s on 4 vCPUs (AMD EPYC).", "Together these used 3.0 vCPU-hours."]}}